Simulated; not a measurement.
{"formula": "NaAg2GaF8", "space_group": "C2/m", "property": "band gap", "method": {"name": "HSE06, without phonons or spin–orbit coupling", "program": "dft", "known_error": "We have no test on such magnets, and in our tests on 44 magnetic insulators of 3d metals HSE06 missed the measured gap by 0.7 eV on average."}, "notes": ["Whether the gap is direct is judged in the zone of the magnetic cell, which is twice as large as the crystal's primitive cell and folds its bands.", "The remaining notes are on the crystal's structure and ground state.", "r²SCAN can choose the wrong magnetic order, or give one to a crystal that really has none."], "values": {"band_gap_eV": 2.84, "gap_type": "indirect, but nearly direct", "least_direct_gap_eV": 2.86, "sizes_of_the_largest_moments_within_atomic_spheres_μB": {"Ag": 0.61, "F": 0.14}}, "structure": {"cell": {"a": 7.105, "b": 6.888, "c": 6.782, "beta": 95.18}, "sites": [["Na", "2a", 0, 0, 0], ["Ag", "4i", 0.4828, 0, 0.7426], ["Ga", "2c", 0, 0, 0.5], ["F", "4i", 0.2697, 0, 0.5077], ["F", "4i", 0.3115, 0, 0.03], ["F", "8j", 0.0102, 0.1845, 0.7071]], "relaxed_in": "r²SCAN", "starting_structure": "a calculated one from the Alexandria database"}, "ground_state": {"method": "r²SCAN", "program": "dft", "energy_above_hull_meV_per_atom": 43, "band_gap_eV": 1.07, "magnetic_order": "antiferromagnetic"}, "run_times": {"this_property": ["HSE06 single point with band energies (24 atoms, 30 k-points, bands at 9 k-points, spin-polarised): 1.9 min on 16 vCPUs (Intel Xeon)."]}}